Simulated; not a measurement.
{"title": "H₂O₂ breaking the Si–Si back bond of (*O)(*Si)(*SiH)SiH, on Si(100)-(2×1), with one H on each dimer atom", "sort": "cleavage of a back bond", "process": "chemical etching, by neutral molecules or atoms in a vacuum, with no ions, light or solvent", "equation": "(*O)(*Si)(*SiH)SiH + H₂O₂(g) → (*O)(*SiH)SiH(OH) + *Si(OH)", "notation": "A star marks an atom that is bound to the rest of the solid, a dot a dangling bond, and (g) one molecule or atom in the gas.", "surface": "Si(100)-(2×1), with one H on each dimer atom. An O atom was put into one of the reacting atom's bonds to the solid.", "molecules": ["H₂O₂, hydrogen peroxide"], "series": [{"series": "A molecule breaks one of a surface atom's bonds (the proton's relay: none; the surface: Si(100)-(2×1), with one H on each dimer atom; the site: 1; the bond: to *Si (a back bond); the atom's end groups: H; the atom's bonds to the solid: 3; the O atoms in its back bonds: 1)", "what_changes": "the etchant", "here": "H₂O₂"}, {"series": "A molecule breaks one of a surface atom's bonds (the etchant: H₂O₂; the proton's relay: none; the surface: Si(100)-(2×1), with one H on each dimer atom; the site: 1; the atom's end groups: H; the atom's bonds to the solid: 3; the O atoms in its back bonds: 1; the kind of bond: one to the solid)", "what_changes": "the bond", "here": "to *Si (a back bond)"}, {"series": "A molecule breaks one of a surface atom's bonds (the etchant: H₂O₂; the proton's relay: none; the surface: Si(100)-(2×1), with one H on each dimer atom; the site: 1; the bond: to *Si (a back bond); the atom's end groups: H; the atom's bonds to the solid: 3)", "what_changes": "the O atoms in its back bonds", "here": "1"}], "method": {"slab": "The slab was cut from the bulk crystal, with 7 atomic layers and an H-capped back. The lowest 2 layers and their H are held. For this record DFT relaxed all but the 32 held atoms of the slab's 81 (Si₅₆H₂₄O), in a periodic cell of 10.87 by 10.87 Å at 90° (1.18 nm²) that is 25 Å high.", "dft": "Plane-wave PAW DFT in our DFT code, with a cutoff of 540 eV (around which the plane waves fade out), a 2×2 mesh of k-points shifted from Γ by 0.5 and 0.5 of a step, Gaussian smearing of 0.01 eV and a dipole correction. Each gas is one molecule in a box, at the same cutoff. Structures were converged on r²SCAN+rVV10's own forces, to 0.03 eV/Å unless a doubt says otherwise, by our optimiser, in which a learned potential only chooses the next point. Each energy is then a single point with a search for lower electronic states, magnetic ones included. The values in HSE06-D3(BJ), rev-vdW-DF2, RPBE and ωB97M-V are such single points on r²SCAN+rVV10's structures, and not those methods' own minima or saddles. RPBE has no dispersion term, so can put a state that dispersion binds, as it does a large adsorbed molecule, far too high. VASP 6.6.1 repeated r²SCAN+rVV10's single points, with its own PAW datasets and a cutoff of 600 eV.", "search": "Paths were searched with the potential PET-MAD (PET-MAD-S 1.6, learned from r²SCAN without spin), with D3(BJ) added. From 1 choice of reacting atoms it relaxed 80 poses with the bonds half made, tried to climb from 16 of them to saddles, and drove the bonds from 26 other starts, and found 0 paths. A path, or another reaction altogether, may exist. Beside those counts, a second search from 40 new starts, with another learned potential, offered DFT no further path. Paths that begin after some other reaction were refused. That was so for 3 of the first search's tries, so another reaction may come first. Products with no other broken bond were also sought from every side of the bond. In a further try DFT led the etchant to the bond along 1 open line, which PET-MAD had helped to choose. On a line, one of the etchant's atoms was held near points 0.2 Å apart while the rest relaxed roughly, and was then let go. Saddles were sought freely from the humps of any line that ended as asked. Of 1 start, none gave the step's new bonds with no other change, and 1 took the etchant to another atom or bond.", "zero_point_terms": "They are harmonic, from the vibrations of 14 atoms at and around the reacting bonds, with all the others held.", "warnings": "The optimiser's points go through the program's interface for dynamics, which can warn of a trajectory's energy whenever the search jumps to an unrelated structure. A real change of electronic state at a given structure shows against its single point, and is then listed as a doubt."}, "known_errors": ["Where 17 saddles from the same search were set against experiments, mostly for small molecules on silicon and metals, r²SCAN+rVV10's energy from the gas was off by 0.38 eV on average (70% of their mean size), and too low in 16. Against seven measured activation energies of eliminations from silanes, halodisilanes and germanes in the gas, r²SCAN+rVV10 with zero-point terms was off by 0.18 eV on average (8%), and missed our mark on the changes between like reactions (0.28 eV off, or about 100% of their mean size). On those molecules ωB97M-V (7%) and CCSD(T) (5%) met our marks. The highest step of one atom's removal didn't predict the measured activation energies of eight whole etches of Si and SiO₂, and missed our mark. Three of those, all by halogens or their atoms, had a stage for which no path to a stable product was found, and the other five were off by 0.8 eV on average (about 80%).", "In a random 44 steps with a whole barrier, a harder search from another seed moved that by a mean 0.04 eV (3%), and lowered no highest saddle by over 0.05 eV, but in two it found only a barrier 0.3 or 0.5 eV (5 or 48%) higher. Of eight with a partial or stray path, it lowered one by 1.05 eV (75% of those barriers' mean). Of 11 with no barrier, it gave a saddle in one. ", "Energies are electronic ones, extrapolated to no smearing, with no zero-point, thermal or entropy terms and no spin–orbit coupling. They hold for this slab and coverage, and the slab's size wasn't varied for this case."], "doubts": ["In this step both of the molecule's halves form new bonds. A step in which one atom is taken and the rest escapes as a radical wasn't searched, and may be easier.", "This is the flat monohydride, whereas a wafer that was last cleaned in HF is rougher and richer in H."], "reacting_bonds": {"mechanism_searched": "The reacting Si atom gains OH, and the Si atom from which it parts gains OH.", "where_the_product's_search_began": "directly", "bonds_to_form": ["Si49–O82", "Si41–O83"], "bonds_to_break": ["O82–O83", "Si49–Si41"]}, "outcome": "No path for this step was found, so the barrier is unknown. The search ended thus: “The search with the potential found no path.” The product is the lowest that a separate search with the potential found, relaxed by DFT.", "values": [{"quantity": "barrier", "definition": "No path was found.", "eV": null}, {"quantity": "reaction energy", "definition": "The energy of the surface after the step less that of the reactants apart. It's negative where the step releases energy.", "eV": {"r²SCAN+rVV10": -5.05, "HSE06-D3(BJ)": -4.83, "rev-vdW-DF2": -4.72, "RPBE": -4.0, "ωB97M-V": -5.11, "r²SCAN+rVV10 in VASP": -5.06}, "agreement": "The slab's 4 methods with dispersion agree on the sign, and span 0.39 eV, or 8% of r²SCAN+rVV10's value. RPBE, without dispersion, has the same sign as r²SCAN+rVV10.", "zero_point_term_to_add_eV": {"r²SCAN+rVV10": 0.07}}], "states": {"about": "All of these are r²SCAN+rVV10's, unless a key names another method. An atom's number is its place in the cell, and a bonded neighbour is any atom within about 1.3 times the sum of the covalent radii, which at a saddle can be a mere contact. Energies count from the surface before the step, with any arriving gas far away. Stiff vibrations are the harmonic ones above 1300 cm⁻¹, of the atoms around the reacting bonds alone. Bader's charges are left out where their basins were doubtful, and on a slab with covalent bonds between like atoms, where their signs can mislead. Löwdin's are on another scale, and are too positive by the electrons that their orbitals miss, as their mean shows. A slab's gap and edges are those of the whole thin slab at its k-points, surface states and underside included, so they aren't the material's own. Those points omit Γ, so they can overstate even the slab's gap, and serve only to compare states. Where a molecule has no bound empty level, its LUMO is a state of its box. The dipole is the whole cell's, and is positive where its positive end is on top.", "in_order": [{"state": "the surface before the step", "is": "a minimum", "lengths_Å": {"Si49–Si41": 2.34}, "stiff_vibrations_per_cm": [2151, 2158, 2177], "bonded_neighbours_Å": {"Si41": "Si50 2.33, Si37 2.34, Si49 2.34, Si34 2.39", "Si49": "H73 1.49, O81 1.64, Si41 2.34, Si52 2.41"}, "loewdin_charges_e": {"Si41": -0.05, "Si49": 0.73, "mean of all atoms": 0.04}, "gap_eV": {"r²SCAN+rVV10": 1.85, "HSE06-D3(BJ)": 2.28}, "band_edges_from_the_vacuum_eV": {"r²SCAN+rVV10": {"highest_filled": -5.33, "lowest_empty": -3.48}, "HSE06-D3(BJ)": {"highest_filled": -5.58, "lowest_empty": -3.29}}, "dipole_e_Å": 0.01}, {"state": "the arriving gas", "is": "a molecule of H₂O₂", "lengths_Å": {"O82–O83": 1.45}, "stiff_vibrations_per_cm": [1335, 1441, 3755, 3759], "bonded_neighbours_Å": {"O82": "H84 0.97, O83 1.45", "O83": "H85 0.97, O82 1.45"}, "loewdin_charges_e": {"O82": -0.36, "O83": -0.36, "mean of all atoms": 0.04}, "homo_lumo_gap_eV": {"r²SCAN+rVV10": 5.96, "HSE06-D3(BJ)": 7.36}}, {"state": "the surface after the step", "is": "a minimum", "energy_eV": -5.05, "lengths_Å": {"Si49–O82": 1.63, "Si41–O83": 1.66, "O82–O83": 2.74, "Si49–Si41": 4.03}, "stiff_vibrations_per_cm": [2148, 2158, 2202, 3477, 3663], "bonded_neighbours_Å": {"Si41": "O83 1.66, Si50 2.33, Si34 2.35, Si37 2.41", "Si49": "H73 1.48, O82 1.63, O81 1.67, Si52 2.35", "O82": "H84 0.97, Si49 1.63", "O83": "H85 0.98, Si41 1.66"}, "loewdin_charges_e": {"Si41": 0.59, "Si49": 1.2, "O82": -0.75, "O83": -0.74, "mean of all atoms": 0.04}, "gap_eV": {"r²SCAN+rVV10": 1.85, "HSE06-D3(BJ)": 2.28}, "band_edges_from_the_vacuum_eV": {"r²SCAN+rVV10": {"highest_filled": -5.58, "lowest_empty": -3.73}, "HSE06-D3(BJ)": {"highest_filled": -5.83, "lowest_empty": -3.55}}, "dipole_e_Å": -0.17}]}, "structures": {"about": "Positions in Å of the reacting groups and the atoms that hold them, with the vacuum along +z. The minima and saddles are r²SCAN+rVV10's. The slab is periodic in its plane, so two bonded atoms may be printed a cell apart.", "the surface before the step": "Si34 2.72 8.13 12.50; Si37 5.47 5.43 12.23; Si41 4.23 6.74 13.72; Si49 3.58 5.10 15.26; Si50 6.00 7.66 14.93; Si52 5.04 3.21 15.00; H73 3.69 5.60 16.66; O81 2.00 4.74 15.00", "the surface after the step": "Si34 2.74 8.25 12.37; Si37 5.30 5.43 12.39; Si41 4.17 7.04 13.79; Si49 3.43 3.87 16.17; Si50 6.08 7.75 14.93; Si52 5.24 2.83 15.07; H73 2.76 2.83 16.97; O81 2.36 4.43 15.01; O82 3.78 5.10 17.18; O83 3.20 6.81 15.11; H84 3.83 5.97 16.75; H85 2.56 6.07 15.05"}, "run_times": ["relaxations with the learned potential PET-MAD and D3(BJ) (81 atoms): 50 s on 8 vCPUs (Intel Xeon).", "r²SCAN+rVV10 relaxation in our DFT code, with the learned potential PET-MAD choosing the steps, 10 runs (81 to 85 atoms): 31 to 153 s each on 16 vCPUs (AMD EPYC, AMD EPYC 9755, Intel Xeon).", "r²SCAN+rVV10 single point in our DFT code, with a search for lower electronic states, 13 runs (81 to 85 atoms): 51 to 253 s each on 16 vCPUs (AMD EPYC, AMD EPYC 9R45, Intel Xeon).", "search for the step's paths with the learned potential PET-MAD and D3(BJ), 2 runs (85 atoms): 2,278 to 4,384 s each on 16 vCPUs (AMD EPYC).", "starts for a second search with the learned potential PET-MAD and D3(BJ), 2 runs (85 atoms): 165 to 312 s each on 8 vCPUs (AMD EPYC).", "searches for saddles and their ends with a learned potential, and not DFT, 2 runs (85 atoms): 160 to 237 s each on one shared H100.", "search for the lowest product with the learned potential PET-MAD and D3(BJ) (85 atoms): 524 s on 16 vCPUs (AMD EPYC).", "r²SCAN+rVV10 relaxation of a molecule in our DFT code, with the learned potential PET-MAD choosing the steps (4 atoms): 34 s on 8 vCPUs (Intel Xeon).", "r²SCAN+rVV10 single point of a molecule in our DFT code, with a search for lower electronic states (4 atoms): 22 s on 8 vCPUs (AMD EPYC).", "rev-vdW-DF2 single point of a molecule in our DFT code, with a search for lower electronic states (4 atoms): 14 s on 8 vCPUs (AMD EPYC).", "RPBE single point of a molecule in our DFT code, with a search for lower electronic states (4 atoms): 11 s on 8 vCPUs (AMD EPYC).", "HSE06-D3(BJ) single point of a molecule in our DFT code, with a search for lower electronic states (4 atoms): 21 s on 8 vCPUs (AMD EPYC).", "ωB97M-V single point of a molecule in our DFT code, with a search for lower electronic states (4 atoms): 61 s on 8 vCPUs (AMD EPYC).", "rev-vdW-DF2 single point in our DFT code, with a search for lower electronic states, 2 runs (81 to 85 atoms): 31 to 96 s each on 16 vCPUs (AMD EPYC, Intel Xeon).", "RPBE single point in our DFT code, with a search for lower electronic states, 2 runs (81 to 85 atoms): 25 to 104 s each on 16 vCPUs (AMD EPYC, Intel Xeon).", "HSE06-D3(BJ) single point in our DFT code, with a search for lower electronic states (81 atoms): 14 s on one H200.", "ωB97M-V single point in our DFT code, with a search for lower electronic states (81 atoms): 44 s on one H200.", "HSE06-D3(BJ) single point in our DFT code, with a search for lower electronic states (85 atoms): 389 s on 16 vCPUs (Intel Xeon).", "ωB97M-V single point in our DFT code, with a search for lower electronic states (85 atoms): 3,123 s on 16 vCPUs (Intel Xeon).", "r²SCAN+rVV10 force constants by finite differences in our DFT code, 6 runs (81 to 85 atoms): 626 to 1,075 s each on 16 vCPUs (AMD EPYC, Intel Xeon).", "r²SCAN+rVV10 force constants by finite differences in our DFT code (4 atoms): 80 s on 8 vCPUs (AMD EPYC).", "r²SCAN+rVV10 search for saddles and their ends in our DFT code, with the learned potential PET-MAD choosing the steps (85 atoms): 923 s on 16 vCPUs (AMD EPYC).", "rev-vdW-DF2 single points on 3 structures in our DFT code, with a search for lower electronic states (85 atoms): 187 s on 16 vCPUs (Intel Xeon).", "RPBE single points on 3 structures in our DFT code, with a search for lower electronic states (85 atoms): 151 s on 16 vCPUs (Intel Xeon).", "HSE06-D3(BJ) single points on 3 structures in our DFT code, with a search for lower electronic states (85 atoms): 1,061 s on 16 vCPUs (AMD EPYC).", "single points of a molecule or a capped cluster in HSE06-D3(BJ), ωB97M-V, r²SCAN+rVV10, in a triple-zeta basis, in our DFT code, 5 runs (4 to 23 atoms): 7 to 37 s each on 8 vCPUs (AMD EPYC, Intel Xeon).", "CCSD(T) of a molecule or a capped cluster in a triple-zeta basis, with MP2 in a quadruple-zeta one, in our DFT code, 4 runs (19 to 23 atoms): 82 to 649 s each on 16 vCPUs (AMD EPYC, Intel Xeon).", "CCSD(T) of a molecule or a capped cluster in a triple-zeta basis, with MP2 in a quadruple-zeta one, in our DFT code (4 atoms): 7 s on 8 vCPUs (AMD EPYC).", "search for open lines to the bond with the learned potential PET-MAD and D3(BJ) (85 atoms): 612 s on 16 vCPUs (AMD EPYC).", "r²SCAN+rVV10 search for a direct attack in our DFT code, with the learned potential PET-MAD choosing the steps (85 atoms): 436 s on 16 vCPUs (AMD EPYC).", "search for an intact product with the learned potential PET-MAD and D3(BJ) (85 atoms): 544 s on 16 vCPUs (AMD EPYC)."]}